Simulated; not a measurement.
{"formula": "V2RuB2", "space_group": "Cmmm", "property": "optical response and colour of a metal", "method": {"name": "r²SCAN", "program": "dft", "known_error": "In our tests on 21 metals, its reflectance near 633 nm missed the measured one by 4 percentage points in the median, but by 19 to 28 in copper, TiN and AuAl₂, and in an earlier test by 38 in VN."}, "notes": ["The spectrum is that of independent particles, without local fields or spin–orbit coupling. The free electrons' damping isn't calculated, but taken as 0.1 eV. The transitions between bands are smeared by 0.1 eV, and their lifetimes, which would smooth peaks and dips, are left out.", "A reflectance is a flat surface's at normal incidence, and the colour is that of its mirror reflection in daylight. They and ε are means over polarisations. The film is free-standing and has that mean ε, and the sunlight is AM1.5G. The sphere is far smaller than the wavelength, and a value for a range is a mean over photon energy. The dip is the lowest clear local minimum from 390 to 750 nm, and its place is only rough.", "The lowest plasmon is taken as the first energy at which ε₁ rises through zero with an ε₂ under 2, or under 5 if that zero is sharp."], "structure": {"cell": {"a": 2.957, "b": 11.136, "c": 3.011}, "sites": [["V", "4i", 0, 0.1449, 0], ["Ru", "2c", 0.5, 0, 0.5], ["B", "4j", 0, 0.2932, 0.5]], "relaxed_in": "r²SCAN", "starting_structure": "a calculated one, made by putting other elements into a structure from the Materials Project or the Crystallography Open Database and relaxing it with the learned potential PET-OMat"}, "values": {"unscreened_plasma_energy_of_free_electrons_eV": 5.13, "least_unscreened_plasma_energy_over_polarisations_eV": 4.5, "polarisation_of_plasmon_and_onset": "along c", "lowest_plasmon_eV": null, "interband_onset_eV": null, "reflectance_percent": {"450 nm": 56, "550 nm": 56, "633 nm": 57, "650 nm": 57}, "permittivity_at_633_nm": {"ε1": 4.5, "ε2": 29}, "dip_in_reflectance": {"wavelength_nm": 510, "reflectance_percent": 56}, "interband_ε2": {"0.5 eV": 43, "0.75 eV": 38, "1 eV": 36, "1.25 eV": 36, "1.5 eV": 30, "2 eV": 28, "3 eV": 26, "5 eV": 12}, "colour_CIELAB": {"L*": 80, "a*": 1, "b*": 0, "C*": 1}, "sunlight_absorbed_by_an_opaque_piece_percent": 40, "daylight_through_a_10_nm_film_percent": 16, "width_of_hyperbolic_range_eV": 0.0, "absorption_of_a_small_sphere_in_water_um2_per_um3": {"400 to 700 nm": 9.2, "700 to 1350 nm": 4.1}, "mean_interband_ε2_from_800_to_2500_nm": 36}, "ground_state": {"method": "r²SCAN", "program": "dft", "energy_above_hull_meV_per_atom": 12, "magnetic_order": "none"}, "notes_on_the_results": {"notes": ["The free electrons' plasma energy is 5.13 eV (5.1 along a, 4.5 along b and 5.7 along c). The plasmon is given for light polarised along c, where the crystal conducts best. That polarisation's ε₁ first rises through zero at 1.13 eV, but with an ε₂ of 31 that is too damped to count as a plasmon. That polarisation has no plasmon up to 24 eV.", "For light polarised along c, the ε₂ of the transitions between bands is already over 1 at 0.3 eV, the lowest energy that is looked at, so no onset is given.", "At 633 nm, depending on the polarisation, it reflects 56% along a, 56% along b and 60% along c, a contrast of 4 points.", "The absorption of a small sphere of it in water has no strong, clear peak between 0.5 and 5 eV, but rises to 48 μm² per μm³ by 5 eV. The sphere's plasmon needs ε₁ near −3.5 and a small ε₂.", "From 2.32 eV to 3.34 eV, ε₁ is negative for one polarisation and positive for another, and that is the widest of several such stretches. But to count as hyperbolic it has to be larger in size than ε₂ in both, and no such range is 0.05 eV wide. Within that stretch it comes nearest at 3.10 eV, where ε is −3.2 + 23i along a, 4.4 + 27i along b and −4.3 + 26i along c."]}, "run_times": {"this_property": ["r²SCAN single point with independent-particle optics (5 atoms, 1,188 k-points, 594-point k-mesh for the optics, 59 bands, k·p interpolation between the k-points): 21 s on 4 vCPUs (AMD EPYC)."]}}